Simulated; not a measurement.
{"formula": "Ba(PF6)2", "space_group": "P-4m2", "property": "Seebeck coefficient against doping and temperature", "of": {"carriers": "holes"}, "method": {"name": "Boltzmann equation at a constant relaxation time, on HSE06's bands with spin–orbit coupling, as our own script fitted them to its levels and r²SCAN's", "program": "The DFT code and BoltzTraP2 26.3.1", "known_error": "In our only tests with gaps over 1 eV in r²SCAN, on three oxides and TiCoSb, whose gaps reach 2.2 eV, it fell short of all 14 measured coefficients, typically by a third."}, "notes": ["BoltzTraP2 interpolated the bands from 50 k-points that symmetry leaves distinct, and misses further points near the edges by about 1 meV.", "Each mass is that of one parabolic band with as many holes and the same conductivity or Seebeck coefficient.", "The values without an axis are for grains of all orientations side by side.", "While one sign of carrier conducts, the coefficient depends on how the relaxation time changes with energy, and not on its length. The second set of values has scattering in proportion to the density of states, which in doped crystals missed measurements by more, nearly always falling short, and sometimes had the wrong sign.", "Doping only moves the Fermi level in the static crystal's bands, which is crude at 10²¹ per cm³. Phonon drag and polarons are left out, and whether the crystal can be so doped or so heated isn't calculated.", "The remaining notes are on the crystal's structure and ground state.", "The gap of a halide in r²SCAN+rVV10 is typically 25 to 35% too narrow, by our tests."], "caution": "Some of these results are doubtful; see the notes after them.", "values": {"net_doping_per_cm3": [1e+18, 1e+19, 1e+20, 1e+21], "seebeck_coefficient_microvolt_per_K": {"300 K": [816, 618, 419, 219], "600 K": [854, 656, 457, 257], "900 K": [878, 679, 481, 281]}, "seebeck_coefficient_with_scattering_by_density_of_states_microvolt_per_K": {"300 K": [784, 585, 387, 192], "600 K": [836, 637, 439, 239], "900 K": [864, 665, 467, 267]}, "seebeck_coefficient_by_axis_microvolt_per_K": {"a": {"300 K": [820, 622, 423, 224], "600 K": [864, 665, 467, 267], "900 K": [888, 690, 491, 292]}, "c": {"300 K": [812, 614, 415, 214], "600 K": [842, 644, 445, 244], "900 K": [863, 665, 466, 266]}}, "conductivity_over_relaxation_time_1e18_per_ohm_m_s": {"300 K": [0.0021, 0.021, 0.21, 2.0], "600 K": [0.0012, 0.012, 0.12, 1.1], "900 K": [0.00076, 0.0076, 0.075, 0.72]}, "conductivity_over_relaxation_time_by_axis_1e18_per_ohm_m_s": {"a": {"300 K": [0.0017, 0.017, 0.17, 1.6], "600 K": [0.001, 0.01, 0.1, 0.96], "900 K": [0.00067, 0.0067, 0.067, 0.65]}, "c": {"300 K": [0.0029, 0.029, 0.29, 2.8], "600 K": [0.0015, 0.015, 0.15, 1.4], "900 K": [0.00093, 0.0093, 0.092, 0.88]}}, "fermi_level_below_the_valence_band_top_eV": {"300 K": [-0.19, -0.13, -0.07, -0.01], "600 K": [-0.44, -0.32, -0.2, -0.08], "900 K": [-0.7, -0.53, -0.35, -0.16]}, "conductivity_mass_in_electron_masses": {"300 K": [13, 13, 13, 14], "600 K": [24, 24, 24, 25], "900 K": [37, 37, 37, 39]}, "seebeck_mass_in_electron_masses": {"300 K": [12, 12, 12, 11], "600 K": [8.2, 8.2, 8.1, 7.8], "900 K": [6.5, 6.5, 6.5, 6.3]}, "highest_power_factor_over_relaxation_time_1e10_W_per_m_K2_s": {"300 K": 9.6, "600 K": 7.4, "900 K": 5.7}, "doping_at_that_power_factor_per_cm3": {"300 K": 1e+21, "600 K": 1e+21, "900 K": 1e+21}, "seebeck_coefficient_at_that_power_factor_microvolt_per_K": {"300 K": 219, "600 K": 257, "900 K": 281}, "gap_of_these_bands_eV": 10.09}, "structure": {"cell": {"a": 5.858, "c": 6.434}, "sites": [["Ba", "1a", 0, 0, 0], ["P", "2g", 0, 0.5, 0.2886], ["F", "2g", 0, 0.5, 0.0287], ["F", "2g", 0, 0.5, 0.5317], ["F", "8l", 0.1943, 0.3035, 0.278]], "relaxed_in": "r²SCAN+rVV10", "starting_structure": "a calculated one, made by putting other elements into a structure from the Materials Project or the Crystallography Open Database and relaxing it with the learned potential PET-OMat"}, "ground_state": {"method": "r²SCAN+rVV10", "program": "dft", "energy_above_hull_meV_per_atom": 17, "magnetic_order": "none"}, "notes_on_the_results": {"notes": ["The holes are so heavy that they may hop rather than move in bands, which the calculation assumes.", "The bands are r²SCAN's, corrected by a fit to HSE06's own levels at 36 k-points. Near the edges the fit misses a point that is left out of it by about 1 meV, on average.", "The bands have a gap of 10.09 eV, against a gap of 8.66 eV in r²SCAN with spin–orbit coupling.", "Within 0.3 eV of their top, the valence bands have maxima at Γ (one valley), at Γ (one valley, 0.02 eV lower), at M (one valley, 0.05 eV lower), at A (one valley, 0.14 eV lower) and further off at other points. Valleys with a barrier of under 15 meV between them count as one.", "The highest power factor is sought among the dopings of 10¹⁷ to 10²¹ per cm³ that give the coefficient the carriers' own sign, and leave the Fermi level within 0.5 eV of the gap. At 300, 600 and 900 K it is still rising at one of those limits.", "The remaining notes are on the crystal's structure and ground state.", "The crystal's relaxation moved far from the starting structure.", "The crystal lies 17 meV per atom above another structure of this formula, one built by analogy with a form of BaSb₂F₁₂, in space group P1."]}, "run_times": {"this_property": ["r²SCAN single point, 2 runs (15 atoms): 9 s (48 k-points) and 15 s (192 k-points) on 4 vCPUs (AMD EPYC).", "r²SCAN single point with band energies, 2 runs (15 atoms, 48 k-points): 13 s (bands at 19 k-points) and 22 s (bands at 54 k-points) on 4 vCPUs (AMD EPYC).", "r²SCAN+SOC single point with band energies, 4 runs (15 atoms, 48 k-points): from 11 s (bands at 6 k-points) to 27 s (bands at 49 k-points) on 16 vCPUs (AMD EPYC), summing to 65 s.", "Gaussian-process model of a hybrid's correction to the bands, 3 runs: 1 to 2 s each on 4 vCPUs, summing to 4 s.", "HSE06+SOC single point with band energies, 2 runs (15 atoms, 3×3×3 k-mesh, light settings): 2.0 min (bands at 12 k-points) and 2.1 min (bands at 18 k-points) on 16 vCPUs (AMD EPYC).", "BoltzTraP2, band interpolation and Boltzmann transport (15 atoms, 28 bands, 50 irreducible k-points): 11 s on 4 vCPUs (AMD EPYC).", "BoltzTraP2, band interpolation and search for valleys (15 atoms, 28 bands, 50 irreducible k-points): 4 s on 4 vCPUs (AMD EPYC).", "Together these used 88 vCPU-minutes."]}}